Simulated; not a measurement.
{"formula": "NbMn2Ga5", "space_group": "I4/mmm", "property": "orbital make-up of the electronic states", "method": {"name": "r²SCAN, with Löwdin's projections of the states", "program": "our DFT code", "known_error": "In our tests on 61 crystals, our DFT code and VASP agreed within 0.05 eV on a centre and 1 point on a share nine times in ten, but another choice of orbitals often changes a share by 10 to 60% of itself, and typically moves a centre by 0.1 eV, or by 0.3 for an early metal's d and 0.7 for a metal's p."}, "notes": ["Our DFT code projects the states on free atoms' orbitals, made orthogonal by Löwdin's method, and our own script averages over energy, so counts and shares are approximate.", "A shell's centre is the mean energy of the middle 80% of its filled states, over all its element's atoms, and its marks are the means around their 10% and 90% points. Its count includes its share of the bonds, so a formally empty shell has one too.", "Energies are from the Fermi level, and states are counted down to −12 eV, or −17 for Nb 4d, Ga 4s and Ga 4p. A shell may have gaps between its marks, so its centre is a mean and needn't be a level. Weight in a distant band can pull a mark far out, and the centre too.", "Densities of states are of both spins, and are converged to about 5%, except beside narrow peaks and in dips. Those at the Fermi level are averaged over about 0.1 eV, so beside a steep edge they take in its tail.", "The rest of the states lies in shells that aren't named, such as most elements' outer s, or in no orbital, as between the atoms. Most metals' empty p shells aren't projected on, so their neighbours' counts and shares take in part of that weight.", "The remaining notes are on the crystal's structure and ground state.", "r²SCAN can give a metal moments that are too large, or that the real one lacks, and can choose the wrong order."], "structure": {"cell": {"a": 3.861, "c": 15.778}, "sites": [["Nb", "2a", 0, 0, 0], ["Mn", "4e", 0, 0, 0.2453], ["Ga", "2b", 0, 0, 0.5], ["Ga", "8g", 0, 0.5, 0.1358]], "relaxed_in": "r²SCAN", "starting_structure": "a calculated one from the Alexandria database"}, "values": {"filled_shells": {"Nb 4d": {"electrons_per_atom": 4.5, "centre_eV": -2.85, "lower_mark_eV": -6.8, "upper_mark_eV": -0.7}, "Mn 3d": {"electrons_per_atom": 5.8, "centre_eV": -2.56, "lower_mark_eV": -4.6, "upper_mark_eV": -0.8}, "Ga 4s": {"electrons_per_atom": 1.0, "centre_eV": -7.45, "lower_mark_eV": -10.9, "upper_mark_eV": -3.3}, "Ga 4p": {"electrons_per_atom": 2.2, "centre_eV": -4.49, "lower_mark_eV": -9.3, "upper_mark_eV": -1.4}}, "states_at_the_fermi_level_per_eV_per_atom": 0.41, "mean_states_per_eV_per_atom_in_ranges_from_the_fermi_level": {"−1.5 to 0 eV": 0.4, "−0.3 to 0 eV": 0.37, "0 to 0.3 eV": 0.47, "0 to 1.5 eV": 0.57}, "shares_at_the_fermi_level_percent": {"Mn 3d": 38, "Nb 4d": 25, "Ga 4p": 24, "Ga 4s": 7, "the rest": 6}, "states_at_the_fermi_level_per_eV_per_atom_of_its_element": {"Nb 4d": 0.84, "Mn 3d": 0.62, "Ga 4s": 0.047, "Ga 4p": 0.16}}, "ground_state": {"method": "r²SCAN", "program": "our DFT code", "energy_above_hull_meV_per_atom": 57, "magnetic_order": "ferromagnetic"}, "notes_on_the_results": {"notes": ["Within 1.5 eV of the Fermi level the density of states, per eV and atom and averaged over about 0.1 eV, is highest (0.81) at +1.15 eV. Within 1.5 eV of the Fermi level it is lowest (0.30) at −0.50 eV."]}, "run_times": {"this_property": ["Our DFT code, r²SCAN single point with density of states (8 atoms, 10×10×10 k-mesh, 18×18×18 k-mesh for the density of states, spin-polarised): 65 s on 16 vCPUs (Intel Xeon)."]}}